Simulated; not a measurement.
{"material": "amorphous Al₀.₈Y₀.₂O₁.₅ on GaSb", "family": "amorphous insulators on silicon, germanium and other cubic channels", "design": {"channel": "GaSb", "host": "Al", "guest": "Y", "share": 0.2, "nitrogen": 0}, "what": "one cell of amorphous Al₀.₈Y₀.₂O₁.₅", "formula": "Al37Y9O69", "method": "Quenched from the melt with the learned potential PET-MAD, which also gave the vibrations, and relaxed with its cell in r²SCAN (our DFT code). The gap with vibrations is from one snapshot, so its difference from the gap at rest is noisy. A gap is at Γ. It passes over one filled level for every 20 anions, and up to as many empty ones that are spread over fewer than ten atoms. Our DFT code is version 0.2.0, and VASP is version 6.6.1, in our patched build r10. PET-MAD gives forces in two ways, as the gradient of its energy and by a quicker direct prediction, which needn't agree with it. This cell was quenched with the gradient, and the glasses in the method's own check against measurements with the direct forces. The optical permittivity is from r²SCAN in VASP.", "check_against_measurements": {"summary": "This method failed its check, against internal photoemission from one group on 12 channels and photoemission from seven groups on silicon. Between channels, a change in the insulator's conduction edge over the channel's valence edge was 0.68 eV off (root mean square), where 0.5 was allowed and predicting no change gives 0.70. A change of insulator was 0.69 eV off for electrons, against 0.64, and 0.87 for holes, against 0.92. Without silica, both were about twice as far off as predicting no change. Against internal photoemission, the conduction edges of insulators other than silica lay 0.5 eV too low on silicon, on average, and 0.5 eV too high on germanium. Barriers for holes were 0.7 eV too high on average, and Al₂O₃'s and HfO₂'s on silicon 0.9 to 2.3 eV too high. Nine of the alloy channels weren't compared, SiGe among them. The channel's gap, which the barrier for electrons subtracts, is unchecked, as are the density, the permittivity and the bonds.", "properties": {}}, "caveats": ["By our own rule, a cell is partly crystallised if its cations' strongest Bragg peak is over half a perfect crystal's. Glassy ones have 0.15 to 0.4 of it, and some lie between.", "The hybrid's gaps of these glasses can miss those of real films by about 2 eV either way. Silica's is 9.9 eV against a measured 8.9 (Afanas'ev and Stesmans, 2000)."], "quench_ps": 13.8, "partly_crystallised": false, "density_g_cm3": 3.577, "optical_permittivity_zz": 2.986, "gap_ev": {"r2scan": 4.575, "hse06": 5.622, "dielectric_dependent_pbe0": 7.194, "dielectric_dependent_pbe0_with_vibrations": 6.899}, "cations": {"Al": {"anions_around": 4.568, "median_bond_angstrom": 1.811}, "Y": {"anions_around": 6.778, "median_bond_angstrom": 2.297}}, "largest_force_left_ev_angstrom": 0.022, "structure_from_learned_potential": {"lattice_angstrom": [[11.089, 0.0, 0.0], [0.0, 11.089, 0.0], [0.0, 0.0, 11.089]], "sites_fractional": [["Y", 0.8645, 0.3656, 0.5115], ["Al", 0.6973, 0.0843, 0.0905], ["Al", 0.8998, 0.1949, 0.9846], ["Al", 0.7269, 0.1187, 0.3767], ["Al", 0.378, 0.2358, 0.616], ["O", 0.4571, 0.0884, 0.5906], ["O", 0.7457, 0.224, 0.0311], ["O", 0.6158, 0.0923, 0.7875], ["Al", 0.7089, 0.563, 0.6292], ["Y", 0.4229, 0.2243, 0.0944], ["O", 0.6307, 0.8671, 0.5462], ["O", 0.1059, 0.4078, 0.1526], ["Al", 0.4333, 0.4618, 0.9556], ["O", 0.9433, 0.878, 0.5041], ["O", 0.8047, 0.6507, 0.7168], ["O", 0.3314, 0.6074, 0.2355], ["O", 0.1634, 0.9596, 0.8532], ["O", 0.5159, 0.2785, 0.2604], ["O", 0.9567, 0.3949, 0.3407], ["Al", 0.0352, 0.948, 0.9537], ["O", 0.1567, 0.9969, 0.4422], ["Al", 0.6112, 0.7934, 0.6997], ["Al", 0.0827, 0.911, 0.7131], ["Al", 0.3845, 0.9023, 0.2737], ["O", 0.7168, 0.9709, 0.974], ["O", 0.9921, 0.1358, 0.3577], ["Y", 0.8189, 0.4052, 0.1142], ["O", 0.7268, 0.5231, 0.4741], ["O", 0.2035, 0.5614, 0.6549], ["Al", 0.1906, 0.094, 0.3188], ["O", 0.2423, 0.8408, 0.2681], ["Al", 0.2444, 0.1016, 0.869], ["Al", 0.949, 0.0687, 0.206], ["O", 0.3182, 0.4564, 0.8427], ["O", 0.8109, 0.0505, 0.4934], ["O", 0.0253, 0.0461, 0.642], ["O", 0.507, 0.5962, 0.0382], ["Al", 0.9912, 0.0326, 0.4831], ["O", 0.5749, 0.6467, 0.6351], ["Al", 0.2801, 0.603, 0.3881], ["O", 0.0012, 0.6603, 0.4163], ["Al", 0.008, 0.5456, 0.3034], ["O", 0.7791, 0.0719, 0.2302], ["Al", 0.3286, 0.8512, 0.7719], ["Al", 0.7836, 0.896, 0.5362], ["O", 0.473, 0.8827, 0.6975], ["O", 0.2336, 0.8943, 0.6481], ["O", 0.1925, 0.2547, 0.3286], ["O", 0.2615, 0.1751, 0.006], ["Al", 0.0506, 0.2965, 0.2593], ["Al", 0.211, 0.5765, 0.8257], ["O", 0.5879, 0.5832, 0.2861], ["O", 0.5129, 0.3214, 0.9601], ["O", 0.5411, 0.0617, 0.1019], ["O", 0.7484, 0.5169, 0.9659], ["O", 0.3136, 0.7021, 0.8092], ["Al", 0.7334, 0.6226, 0.3434], ["Y", 0.6198, 0.3069, 0.8015], ["O", 0.7649, 0.8825, 0.7149], ["O", 0.3808, 0.4985, 0.4601], ["O", 0.3482, 0.1626, 0.7616], ["O", 0.9518, 0.2304, 0.1513], ["O", 0.5433, 0.5058, 0.8298], ["O", 0.119, 0.0413, 0.1879], ["O", 0.234, 0.3284, 0.5904], ["Y", 0.1557, 0.3443, 0.9651], ["O", 0.4952, 0.3449, 0.6467], ["O", 0.9917, 0.5113, 0.5952], ["Al", 0.623, 0.6054, 0.9225], ["Al", 0.9923, 0.1679, 0.7368], ["Al", 0.4679, 0.0462, 0.7482], ["O", 0.0349, 0.7554, 0.6829], ["O", 0.6133, 0.7547, 0.8658], ["O", 0.1683, 0.4902, 0.3763], ["O", 0.0908, 0.4581, 0.8117], ["O", 0.7726, 0.768, 0.3937], ["O", 0.3525, 0.0665, 0.2786], ["Al", 0.9267, 0.7911, 0.3727], ["Al", 0.1098, 0.415, 0.656], ["Al", 0.262, 0.3637, 0.4331], ["Al", 0.7579, 0.0127, 0.8232], ["O", 0.845, 0.5685, 0.2418], ["O", 0.5766, 0.0559, 0.3897], ["O", 0.0864, 0.8322, 0.0476], ["Y", 0.8964, 0.4921, 0.8185], ["O", 0.3994, 0.8859, 0.4343], ["O", 0.3885, 0.9688, 0.8788], ["O", 0.479, 0.8119, 0.1792], ["O", 0.1764, 0.5892, 0.9869], ["O", 0.9443, 0.0461, 0.0351], ["O", 0.9662, 0.8892, 0.2571], ["O", 0.9486, 0.9073, 0.8297], ["Al", 0.4797, 0.6474, 0.1869], ["Al", 0.0828, 0.6458, 0.5664], ["Al", 0.1129, 0.8812, 0.1965], ["Al", 0.052, 0.6786, 0.03], ["O", 0.3928, 0.2595, 0.4504], ["O", 0.9353, 0.3505, 0.9568], ["O", 0.9491, 0.6714, 0.9092], ["O", 0.9909, 0.2944, 0.6475], ["O", 0.1028, 0.1857, 0.8459], ["O", 0.7143, 0.2729, 0.4139], ["O", 0.0785, 0.6319, 0.1829], ["Al", 0.5142, 0.9629, 0.5127], ["Al", 0.2472, 0.8719, 0.4884], ["O", 0.7507, 0.4184, 0.6899], ["O", 0.3278, 0.4218, 0.077], ["Al", 0.8983, 0.7635, 0.7785], ["Y", 0.5569, 0.4048, 0.4063], ["Al", 0.2175, 0.5289, 0.14], ["Al", 0.463, 0.1591, 0.3498], ["Y", 0.4115, 0.5314, 0.6733], ["Y", 0.5335, 0.8922, 0.9974], ["O", 0.8579, 0.1434, 0.824], ["O", 0.2179, 0.7157, 0.4813]]}, "structure_after_r2scan": {"lattice_angstrom": [[11.145, 0.19, 0.005], [0.19, 10.87, 0.083], [0.005, 0.083, 11.127]], "sites_fractional": [["Y", 0.8636, 0.3518, 0.5137], ["Al", 0.7007, 0.0774, 0.1051], ["Al", 0.8977, 0.1916, 0.9909], ["Al", 0.7282, 0.1265, 0.385], ["Al", 0.3761, 0.2356, 0.6132], ["O", 0.4631, 0.088, 0.5908], ["O", 0.7439, 0.2176, 0.0391], ["O", 0.61, 0.0996, 0.7952], ["Al", 0.7142, 0.5715, 0.615], ["Y", 0.4274, 0.2241, 0.0933], ["O", 0.6554, 0.8728, 0.5572], ["O", 0.1012, 0.409, 0.1537], ["Al", 0.4266, 0.4599, 0.9494], ["O", 0.9142, 0.9009, 0.4918], ["O", 0.7917, 0.6739, 0.7086], ["O", 0.3287, 0.6032, 0.2281], ["O", 0.1918, 0.9378, 0.8478], ["O", 0.5115, 0.2797, 0.2593], ["O", 0.9659, 0.3973, 0.3573], ["Al", 0.052, 0.9692, 0.951], ["O", 0.1635, 0.9988, 0.4426], ["Al", 0.6228, 0.7847, 0.7013], ["Al", 0.0957, 0.9023, 0.7151], ["Al", 0.3934, 0.8963, 0.2778], ["O", 0.7189, 0.9668, 0.9859], ["O", 0.9823, 0.1395, 0.3645], ["Y", 0.8078, 0.4022, 0.109], ["O", 0.7298, 0.5266, 0.4641], ["O", 0.1937, 0.5616, 0.6543], ["Al", 0.202, 0.0904, 0.3146], ["O", 0.2491, 0.8425, 0.2761], ["Al", 0.2595, 0.0854, 0.873], ["Al", 0.9499, 0.0655, 0.2122], ["O", 0.3158, 0.448, 0.8369], ["O", 0.797, 0.1005, 0.5299], ["O", 0.0308, 0.0404, 0.6421], ["O", 0.4995, 0.5933, 0.0308], ["Al", 0.0073, 0.034, 0.4834], ["O", 0.573, 0.6464, 0.6282], ["Al", 0.2752, 0.6064, 0.3797], ["O", 0.9853, 0.6676, 0.4137], ["Al", 0.0052, 0.5488, 0.3011], ["O", 0.7822, 0.0684, 0.2435], ["Al", 0.3326, 0.8482, 0.7738], ["Al", 0.7886, 0.9479, 0.5791], ["O", 0.48, 0.8807, 0.6934], ["O", 0.2419, 0.8848, 0.6423], ["O", 0.1902, 0.2517, 0.3285], ["O", 0.269, 0.1681, 0.0039], ["Al", 0.0452, 0.2958, 0.2646], ["Al", 0.2082, 0.5718, 0.823], ["O", 0.5895, 0.5659, 0.2699], ["O", 0.5154, 0.3205, 0.9584], ["O", 0.5454, 0.0556, 0.1141], ["O", 0.7421, 0.5118, 0.9541], ["O", 0.3175, 0.6932, 0.8031], ["Al", 0.733, 0.6141, 0.3236], ["Y", 0.6186, 0.3148, 0.795], ["O", 0.7769, 0.9052, 0.7369], ["O", 0.3764, 0.503, 0.457], ["O", 0.3404, 0.1574, 0.7562], ["O", 0.9493, 0.2323, 0.1558], ["O", 0.5347, 0.5073, 0.8241], ["O", 0.1215, 0.0417, 0.1919], ["O", 0.229, 0.3269, 0.5861], ["Y", 0.1494, 0.3353, 0.9716], ["O", 0.4907, 0.3446, 0.6437], ["O", 0.9843, 0.5108, 0.5979], ["Al", 0.6147, 0.6021, 0.9163], ["Al", 0.9886, 0.1552, 0.7464], ["Al", 0.4711, 0.045, 0.747], ["O", 0.0266, 0.7612, 0.67], ["O", 0.6132, 0.7557, 0.8652], ["O", 0.1665, 0.4948, 0.37], ["O", 0.0902, 0.4513, 0.8148], ["O", 0.7553, 0.7667, 0.3384], ["O", 0.3599, 0.0628, 0.2802], ["Al", 0.9002, 0.8015, 0.3677], ["Al", 0.1064, 0.4132, 0.6579], ["Al", 0.2573, 0.3635, 0.4299], ["Al", 0.7478, 0.0264, 0.8418], ["O", 0.8489, 0.5533, 0.2293], ["O", 0.583, 0.0562, 0.3963], ["O", 0.0958, 0.8411, 0.0459], ["Y", 0.8945, 0.493, 0.8147], ["O", 0.4102, 0.877, 0.4382], ["O", 0.4021, 0.9673, 0.8806], ["O", 0.4801, 0.8029, 0.1805], ["O", 0.1728, 0.5914, 0.9827], ["O", 0.9411, 0.041, 0.0434], ["O", 0.9717, 0.8935, 0.2607], ["O", 0.9755, 0.9081, 0.8314], ["Al", 0.4759, 0.6376, 0.1803], ["Al", 0.0727, 0.6458, 0.5594], ["Al", 0.1165, 0.8746, 0.1992], ["Al", 0.0505, 0.6889, 0.0254], ["O", 0.3904, 0.2591, 0.4486], ["O", 0.9331, 0.3471, 0.9555], ["O", 0.9458, 0.6748, 0.9059], ["O", 0.9937, 0.29, 0.6642], ["O", 0.0878, 0.1404, 0.8727], ["O", 0.7156, 0.2866, 0.395], ["O", 0.0782, 0.642, 0.1811], ["Al", 0.5224, 0.955, 0.5193], ["Al", 0.2544, 0.8663, 0.4848], ["O", 0.7515, 0.4252, 0.6844], ["O", 0.3219, 0.4178, 0.0717], ["Al", 0.9, 0.7758, 0.7789], ["Y", 0.5545, 0.408, 0.4034], ["Al", 0.2122, 0.529, 0.1365], ["Al", 0.466, 0.1578, 0.3505], ["Y", 0.4062, 0.5377, 0.6675], ["Y", 0.5405, 0.8879, 0.0059], ["O", 0.8517, 0.1466, 0.8306], ["O", 0.2074, 0.7149, 0.4753]]}, "run_times": ["r²SCAN and HSE06 on the channel's crystal in our DFT code (8 atoms): 64 s on 16 vCPUs (AMD EPYC).", "melt and quench of the insulator on the channel with PET-MAD, 10 runs (275 atoms): 1,035 to 1,740 s each on 16 vCPUs (AMD EPYC, Intel Xeon).", "r²SCAN relaxation of the stack in our DFT code, 10 runs (275 atoms): 276 to 1,028 s each on 16 vCPUs (AMD EPYC, Intel Xeon).", "melt, quench and vibrations of the glass with PET-MAD, on its energy's gradient, 6 runs (115 atoms): 5,129 to 5,191 s each on 4 vCPUs (AMD EPYC).", "r²SCAN relaxation of the glass in our DFT code, 6 runs (115 atoms): 86 to 581 s each on 16 vCPUs (AMD EPYC, Intel Xeon).", "levels of the glass in our DFT code, once with HSE06 and twice with dielectric-dependent PBE0, 6 runs (115 atoms): 126 to 533 s each on 16 vCPUs (AMD EPYC, Intel Xeon)."]}